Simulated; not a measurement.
{"formula": "KPb2MnBr8", "space_group": "P2/m", "property": "magnetic ground state among collinear orders", "method": {"name": "r²SCAN+U+rVV10 (U = 1.7 eV on Mn)", "program": "dft", "known_error": "On oxides and halides with a U in our tests, it told rightly whether a magnet has a net moment or is an antiferromagnet in 158 of 184, missed measured ordered moments by 0.3 μB on average, and gave an order to 10 of 11 that really have none. Its competing phases and elements may have used any of our builds. Put on one zero, their energies agreed within 0.13 meV per atom in nine of ten, but about one magnetic run in fifty ended in another state."}, "notes": ["The moments are spins alone, and a site's is that within a sphere whose radius is about 0.4 of its atom's shortest bond.", "A label such as Br2 counts that element's sites, in the structure's order.", "The values with spin–orbit coupling rest on a further run, with no atom moved and the spins started along c. All the others leave it out."], "caution": "Some of these results are doubtful; see the notes after them.", "structure": {"cell": {"a": 6.559, "b": 8.894, "c": 6.883, "beta": 92.07}, "sites": [["K", "1a", 0, 0, 0], ["Pb", "2l", 0.5, 0.2603, 0.5], ["Mn", "1b", 0, 0.5, 0], ["Br", "2m", 0.262, 0, 0.6303], ["Br", "2n", 0.2303, 0.5, 0.6741], ["Br", "4o", 0.238, 0.2925, 0.1426]], "relaxed_in": "r²SCAN+U+rVV10 (U = 1.7 eV on Mn)", "starting_structure": "a calculated one from the Alexandria database"}, "values": {"magnetic_order": "antiferromagnetic", "kind_of_order_is_decided_in_this_method": false, "net_moment_μB_per_formula_unit": 0.0, "site_moments_μB": {"Mn": [4.33, -4.33], "Br2": [0.04, -0.04], "Br3": [0.05, -0.05]}, "with_spin_orbit": {"sizes_of_spin_moments_μB": {"Mn": 4.34}}, "without_it_on_the_same_k_points": {"sizes_of_spin_moments_μB": {"Mn": 4.33}}, "list_of_orders": [{"order": "spins opposed in none of the Mn–Mn pairs at 6.56 Å, none at 6.88 Å and half at 8.89 Å", "energy_meV_per_magnetic_atom": 0.0}, {"order": "parallel spins", "energy_meV_per_magnetic_atom": 0}, {"order": "the ground state's order (spins opposed in none of the Mn–Mn pairs at 6.56 Å, none at 6.88 Å and all at 8.89 Å)", "energy_meV_per_magnetic_atom": 0.1}, {"order": "spins opposed in all of the Mn–Mn pairs at 6.56 Å, all at 6.88 Å and none at 8.89 Å", "energy_meV_per_magnetic_atom": 25}]}, "ground_state": {"method": "r²SCAN+U+rVV10", "program": "dft", "energy_above_hull_meV_per_atom": 98}, "notes_on_the_results": {"notes": ["By their coarse meshes of k-points, the list's energies can be several meV off.", "The magnetic order is undecided, since the lowest states are too close to rank with confidence. One of them has a net moment of 4.1 μB per formula unit, and the values are for another. Spins are parallel out to 6.88 Å, and opposed in all of the Mn–Mn pairs at 8.89 Å and in none at 9.33 Å. The spins form alternating (010) layers, 8.9 Å apart. With its spins parallel, the net moment is 4.11 μB per formula unit, which counts the spin outside the spheres too.", "This is the lowest state found from nine collinear starts. The list's distances and energies, per Mn, are from rougher runs with fewer k-points, on the structure relaxed from parallel spins. With the full k-points, and relaxed only where that promised a gain, this state lies 1.0 meV per Mn below parallel spins. Relaxing this order promised next to no gain, so its structure is the one to which the parallel start relaxed. The order that is lowest in the list ends 0.3 meV per Mn above this one. The list leaves out further states, from +28 up.", "The electrons with a U may settle in several states, and this is the lowest that a search found in this cell.", "The ground state's Fermi level lies about 0.5 eV below a gap of about 2.9 eV, with 2 holes between them for every 24 atoms.", "The crystal comes out as a metal with its U, which suits insulators: a U favours moments, and an order of charges or orbitals that would open a gap can be missed."]}}